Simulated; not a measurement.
{"formula": "TlAgSe", "space_group": "Pnma", "property": "dielectric response", "method": {"name": "r²SCAN perturbation theory, at 0 K", "program": "dft", "known_error": "In our tests against measurements, in r²SCAN, electronic permittivities over 5, in transition metals' compounds, were typically 16% too high (12 crystals), and static ones over 40 were from 6 to 130% too high, the largest worst (8, mostly measured at room temperature)."}, "notes": ["In our tests on crystals that have gaps under 1.5 eV and no Pb or Bi, the electronic permittivity was up to 40% off.", "The indices and the reflectance, at normal incidence, hold well below the gap and above the vibrations, and the polarisability is by Clausius and Mossotti's relation. A single permittivity is a mean over directions, and the single index and the reflectance follow from the mean electronic permittivity. The principal indices are listed lowest first, and the birefringence is their spread.", "Tensors have x along a and y in the plane of a and b, and a Born tensor is that of the atom at its site's listed position, with a row for each direction of the field.", "The listed frequencies are harmonic, at Γ and transverse, with each degenerate set given once. Stability away from Γ wasn't calculated.", "The values leave out spin–orbit coupling.", "The remaining notes are on the crystal's structure and ground state.", "r²SCAN puts Cu's and Ag's filled d levels too high, so such a compound's gap is typically 0.6 to 1.1 eV too narrow, and can close.", "With spin–orbit coupling a gap in r²SCAN is usually too narrow, so it needn't be nearer the real one than the gap without."], "caution": "Some of these results are doubtful; see the notes after them.", "values": {"static_permittivity": 43.4, "electronic_permittivity": 13.1, "ionic_permittivity": 30.4, "refractive_index": 3.62, "principal_refractive_indices": [3.509, 3.581, 3.756], "birefringence": 0.247, "reflectance_below_the_gap": 0.321, "electronic_polarisability_Å3_per_formula_unit": 14.2, "static_permittivity_tensor": [[53.0, 0, 0], [0, 42.9, 0], [0, 0, 34.5]], "electronic_permittivity_tensor": [[12.8, 0, 0], [0, 14.1, 0], [0, 0, 12.3]], "born_charges_e": [{"site": "Tl", "mean": 2.35, "tensor": [[2.42, 0, 0.03], [0, 2.49, 0], [0, 0, 2.14]]}, {"site": "Ag", "mean": 1.19, "tensor": [[0.95, 0, 0.45], [0, 1.49, 0], [0.27, 0, 1.13]]}, {"site": "Se", "mean": -3.54, "tensor": [[-3.37, 0, 0.02], [0, -3.98, 0], [-0.07, 0, -3.26]]}], "infrared_active_frequencies_cm-1": [28, 29, 47, 48, 49, 61, 69, 90, 90, 112, 127, 148], "permittivity_that_each_adds": [2.5, 4.54, 0.91, 6.37, 2.72, 6.93, 0.0, 0.74, 0.97, 3.23, 1.41, 0.05], "other_optical_frequencies_cm-1": [23, 27, 28, 36, 39, 44, 45, 46, 46, 50, 51, 55, 57, 77, 91, 110, 128, 140, 140, 147, 155], "highest_polar_longitudinal_frequency_cm-1": 152}, "structure": {"cell": {"a": 8.419, "b": 4.67, "c": 7.559}, "sites": [["Tl", "4c", 0.0035, 0.25, 0.181], ["Ag", "4c", 0.3268, 0.25, 0.9155], ["Se", "4c", 0.1812, 0.25, 0.6016]], "relaxed_in": "r²SCAN", "starting_structure": "a calculated one from the Materials Project"}, "ground_state": {"method": "r²SCAN", "program": "dft", "energy_above_hull_meV_per_atom": 0, "magnetic_order": "none"}, "notes_on_the_results": {"notes": ["The least direct gap is only 0.92 eV in r²SCAN, whose gaps are usually too narrow, so the electronic permittivity and the figures that grow with it may be too large. In our tests r²SCAN's ε∞ was 7% above measurement in GaAs, but 29% in Cu₂O, whose band edge has d states.", "Of the 30.4 that the ions add to the mean permittivity, 6.93 comes from the vibration at 61 cm⁻¹ (kinetic energy 57% Se, 24% Tl and 19% Ag), 6.37 from that at 48 cm⁻¹ (48% Tl, 29% Ag and 23% Se) and 4.54 from that at 29 cm⁻¹ (81% Tl). The lowest vibration that adds 0.1 or more is at 28 cm⁻¹ (70% Ag and 23% Tl), and adds 2.50. The polar vibrations' mean frequency, weighted by what each adds and taken over inverse squares, is 45 cm⁻¹.", "The lowest optical vibration's kinetic energy is 71% Tl and 23% Ag, and the highest one's 90% Se.", "The structure's symmetry forbids piezoelectricity."]}, "run_times": {"this_property": ["r²SCAN DFPT Γ-point phonons, permittivity and Born charges with their ground state (12 atoms, 90 k-points, 360-point k-mesh for the density and further k-points of its own for the field's response): 2.5 min on 16 vCPUs (AMD EPYC).", "r²SCAN DFPT Γ-point phonons with their ground state (12 atoms, 320 k-points): 2.4 min on 16 vCPUs (AMD EPYC).", "Together these used 79 vCPU-minutes."]}}